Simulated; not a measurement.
{"formula": "YAgO", "space_group": "P4/nmm", "property": "band gap", "method": {"name": "HSE06, without phonons or spin–orbit coupling", "program": "dft", "known_error": "In our tests HSE06 closed several narrow gaps, of up to 0.3 eV, and an optical one of 0.75 eV. A zero can also be false where the real crystal has a lower symmetry."}, "notes": ["The calculation keeps the crystal's symmetry, so it could miss a gap that needs orbitals or charges to order, or atoms to pair.", "The remaining notes are on the crystal's structure and ground state.", "r²SCAN puts Cu's and Ag's filled d levels too high, so such a compound's gap is typically 0.8 to 1.5 eV too narrow, and can close."], "values": {"band_gap_eV": 0.0}, "structure": {"origin_choice": 2, "cell": {"a": 3.84, "c": 7.476}, "sites": [["Ag", "2c", 0.25, 0.25, 0.4385], ["Y", "2c", 0.25, 0.25, 0.8517], ["O", "2a", 0.75, 0.25, 0]], "relaxed_in": "r²SCAN", "starting_structure": "a calculated one from the Open Quantum Materials Database"}, "ground_state": {"method": "r²SCAN", "program": "dft", "energy_above_hull_meV_per_atom": 81, "band_gap_eV": 0.0, "magnetic_order": "none"}, "notes_on_the_results": {"notes": ["The valence and conduction bands overlap, by at least 0.36 eV."]}, "run_times": {"this_property": ["HSE06 single point with band energies (6 atoms, 128 k-points, bands at 3 k-points): 13 s on 16 vCPUs (Intel Xeon).", "HSE06 single point (6 atoms, 128 k-points): 7 s on 16 vCPUs (AMD EPYC).", "Together these used 5.3 vCPU-minutes."]}}